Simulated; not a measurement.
{"formula": "NiV2F12", "space_group": "P-1", "property": "refractive index and optical absorption", "method": {"name": "r²SCAN+U+rVV10 by independent particles, moved to HSE06's gap, without excitons, local fields, phonons or spin–orbit coupling", "program": "dft", "known_error": "We have no test on magnets, and in our tests on 54 other crystals with direct gaps over 1.2 eV, it missed the refractive index measured below the gap by 3% on average."}, "notes": ["In a magnet one shift for all transitions is crude, and those within an ion's own shell, which colour many such crystals, are missing. Local fields would lower the index and the absorption most for light polarised perpendicular to its layers. In our tests on four layered semiconductors, that index less the one within the layers was 0.2 to 0.6 too high, so a large birefringence may be half the real one, and a small one many times too small or of the wrong sign.", "The onsets share the error of HSE06's gap. In our tests on 44 magnetic insulators of 3d metals, HSE06 missed the measured gap, mostly an edge of absorption, by 0.7 eV on average, and was usually too wide.", "Coordinates of k are in the reciprocal axes of the conventional cell.", "The remaining notes are on the crystal's structure and ground state.", "In our tests on five chlorides and bromides, the gap in r²SCAN with a U was up to 1.5 eV too narrow. We have tested no fluoride, whose gap may be several eV too narrow.", "r²SCAN+U+rVV10 can choose the wrong magnetic order, or give one to a crystal that really has none."], "caution": "The crystal's structure or ground state is in some doubt; see the notes after the results.", "values": {"refractive_index_at_long_wavelengths": 1.82, "electronic_permittivity": 3.32, "refractive_index_at_589_nm": 1.89, "refractive_index_at_589_nm_by_polarisation": {"at 34° from c": 1.87, "at 28° from a": 1.9, "at 34° from b": 1.92}, "birefringence_at_long_wavelengths": 0.042, "birefringence_at_589_nm": 0.049, "abbe_number": 14, "onset_of_direct_absorption_at_1_per_μm_eV": 3.4, "onset_above_band_gap_eV": 0.09, "onset_of_direct_absorption_at_10_per_μm_eV": 3.55, "direct_absorption_at_589_nm_per_μm": 0, "efficiency_of_an_ideal_solar_cell_0.5_μm_thick_by_direct_absorption_percent": 1.7}, "structure": {"cell": {"a": 4.797, "b": 5.169, "c": 8.438, "alpha": 74.38, "beta": 89.78, "gamma": 62.85}, "sites": [["Ni", "1a", 0, 0, 0], ["V", "2i", 0.2608, 0.5115, 0.7359], ["F", "2i", 0.0232, 0.2707, 0.4344], ["F", "2i", 0.0032, 0.7342, 0.8672], ["F", "2i", 0.0698, 0.2659, 0.802], ["F", "2i", 0.438, 0.7404, 0.7078], ["F", "2i", 0.4629, 0.7383, 0.066], ["F", "2i", 0.4816, 0.7331, 0.3627]], "relaxed_in": "r²SCAN+U+rVV10 (U = 2.4 eV on Ni and 1 eV on V)", "starting_structure": "a guess, made by putting other elements into another crystal's structure, and relaxing or resizing it with learned potentials"}, "ground_state": {"method": "r²SCAN+U+rVV10", "program": "dft", "energy_above_hull_meV_per_atom": 0, "magnetic_order": "ferromagnetic", "kind_of_order_is_decided_in_this_method": false}, "notes_on_the_results": {"notes": ["Every transition is moved up by 0.90 eV, which makes the least direct gap 3.36 eV, as in HSE06. The band gap in HSE06 is 3.32 eV, and without a phonon or the flip of a spin nothing is absorbed between the two.", "The transition across r²SCAN+U+rVV10's least direct gap, at the zone-boundary point k = (0.5, 0, −0.5), is weak: its Kane energy 2|p|²/m is 0.03 eV, as a mean over polarisations. That is summed over the 2 transitions within about 0.03 eV of the lowest. The first transition at that point whose mean Kane energy is 1 eV or more lies 1.84 eV higher.", "Some polarisation reaches 1 per μm at 3.38 eV, and at 3.47 eV all of them do, a spread of 0.09 eV. The first polarisation lies at 51° from a and the last at 51° from c, 88° apart.", "Up to 10 eV, the mean ε₂, smoothed, has 6 peaks, of which the lowest in energy and the most prominent are 1.7 at 3.7 eV, 6.9 at 5.4 eV, 2.2 at 6.8 eV and 3.7 at 9.5 eV.", "The remaining notes are on the crystal's structure and ground state.", "The magnetic order is undecided, since the lowest states are too close to rank with confidence."]}, "run_times": {"this_property": ["HSE06 single point with band energies (15 atoms, 48 k-points, bands at 5 k-points, spin-polarised): 56 s on 16 vCPUs (AMD EPYC).", "r²SCAN+U+rVV10 single point with independent-particle optics, 2 runs (15 atoms, 224 k-points, spin-polarised): 2.0 min (1 k-point for the optics, 36 empty bands) and 15 min (56 empty bands) on 16 vCPUs (AMD EPYC).", "Together these used 4.7 vCPU-hours."]}}